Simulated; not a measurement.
{"formula": "Co2Ni5Pt2", "space_group": "C2/m", "property": "magnetocrystalline anisotropy and orbital moments", "method": {"name": "r²SCAN with spin–orbit coupling, in the projected form, by second variation, summed by tetrahedra, without the spins' canting", "program": "dft", "known_error": "On 20 ferromagnetic metals in our tests, given their measured structures and orders, it had the measured easy direction for 16 and the anisotropy constant within a factor of two for 10, but another order can reverse its sign. r²SCAN has no unique form for spins that can tilt. On 60 random magnets with small cells, in the DFT code but with smearing, older PAW data and coarser k-meshes, the spin–orbit part in its multicollinear form, which we trust less, differed from the projected form's by a median of 21%, and had the other sign for 6."}, "notes": ["The anisotropy field is 2K/M, the magnetic hardness is √(K/μ₀M²), and the bound on the energy product is for a coercivity as large as that field.", "The anisotropy is for 0 K, and includes the dipolar energy. We haven't tested the orbital moments against measurements.", "An element's sites are numbered as they come in the structure.", "The remaining notes are on the crystal's structure and ground state.", "r²SCAN puts the magnetic metals Cr, Fe and Co too low in energy beside many of their compounds, so one that has been made can seem unstable, most of all where that element is among its competing phases.", "r²SCAN can give a metal moments that are too large, or that the real one lacks, and can choose the wrong order."], "caution": "Some of these results are doubtful; see the notes after them.", "values": {"anisotropy_constant_MJ_per_m3": 0.2, "anisotropy_energy_meV_per_magnetic_atom": 0.019, "easy_axis": "[201]", "hard_axis": "[0.03 0 1]", "direction_is_clear_of_the_k_point_error": true, "anisotropy_field_T": 0.54, "magnetic_hardness_parameter": 0.54, "bound_on_the_energy_product_kJ_per_m3": 171, "spin_magnetisation_T": 0.93, "orbital_moments_μB": {"spins along [201]": {"Co": 0.069, "Ni1": 0.026, "Ni2": 0.056, "Ni3": 0.049, "Pt": 0.083}, "spins along b": {"Co": 0.091, "Ni1": 0.05, "Ni2": 0.044, "Ni3": 0.04, "Pt": 0.094}}}, "structure": {"cell": {"a": 10.785, "b": 3.631, "c": 5.723, "beta": 108.55}, "sites": [["Co", "4i", 0.1166, 0, 0.6753], ["Ni", "2a", 0, 0, 0], ["Ni", "4i", 0.2259, 0, 0.3313], ["Ni", "4i", 0.328, 0, -0.0006], ["Pt", "4i", 0.4433, 0, 0.6728]], "relaxed_in": "r²SCAN", "starting_structure": "a calculated one from the Alexandria database"}, "ground_state": {"method": "r²SCAN", "program": "dft", "energy_above_hull_meV_per_atom": 33, "magnetic_order": "ferromagnetic"}, "notes_on_the_results": {"notes": ["Spin–orbit coupling is added to the collinear state by second variation. In r²SCAN the spin moments within atomic spheres are Co 2.10, Ni1 0.83, Ni2 0.84, Ni3 0.88, Pt 0.33 μB. The magnetic atoms are taken to be those of Co, Ni1, Ni2 and Ni3.", "The easiest direction is [201]. Spins along b cost 0.0190 meV per magnetic atom more, and along [0.03 0 1], the hardest, 0.2764. The barrier between the first two is K = 0.201 MJ/m³, to within about 0.056 from the k-points and how they are summed.", "In meV per magnetic atom, the energy along b less that along [201] is made of +0.0205 from spin–orbit coupling in second variation with smearing, −0.0025 from removing the smearing and +0.0010 from the dipolar fields between the atoms (without a sample's shape). Half the change in each element's spin–orbit energy is Co −0.0317, Ni −0.0678, Pt +0.1311. That splits what two elements cause together equally between them, and would add up to the first part if second order were exact.", "Orbital moments are means over a site's atoms, projected on orthogonalised (Löwdin) atomic orbitals, in second variation, and positive where parallel to the atom's spin.", "The elements' parts nearly cancel, so second variation may be far off a self-consistent result.", "The dipolar part is summed over the spin density of the run without spin–orbit coupling. It leaves out each atom's field on itself, taking an atom to be all the points that lie nearest to it.", "In its projected form, r²SCAN sees the spin density only along the direction that is being tested, so a tilt of the spins away from that direction has no exchange field. Symmetry lets the spins cant when they lie along some of these directions. The projected form leaves out the energy of that canting, which can exceed the whole anisotropy, and reverse its sign.", "The finest k-mesh has 11,340 points. The directions' energies are summed on it by tetrahedra, which have no smearing but converge more slowly with the k-mesh. The density, the spin and orbital moments and the elements' shares have a Gaussian smearing of 0.1 eV. The PAW data and the cutoff, of 627 eV, are the defaults of the DFT code."]}, "run_times": {"this_property": ["r²SCAN single point (9 atoms, 420 k-points, spin-polarised): 61 s on 8 vCPUs (Intel Xeon).", "NumPy and SciPy, dipolar sum over the spin density: 5 s on 8 vCPUs (Intel Xeon).", "r²SCAN single point with force-theorem magnetic anisotropy, continued from the converged state, 2 runs (9 atoms, 420 k-points, spin-polarised): 6.7 min (3,360-point k-mesh for the non-self-consistent bands) and 17 min (11,340-point k-mesh for the non-self-consistent bands) on 8 vCPUs (Intel Xeon).", "Together these used 3.4 vCPU-hours."]}}